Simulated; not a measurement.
{"material": "In(101) on MgGa₂O₄(001) (spinel structure)", "family": "metal films on oxides and halides", "design": {"metal": "In(101)", "substrate": "MgGa2O4(001)"}, "interface": "In(101) on MgGa₂O₄(001) (spinel structure)", "metal_structure": "body-centred tetragonal", "model": "A clean film on a clean face, at 0 K. It is strained to a common cell with at least six of its atoms to a layer, and never to a smaller one or a multiple of that, even where the two lattices match, so it usually meets the face at many different sites. The work of adhesion is the work to part them, or twice the metal's surface energy if that is less. The contact angle follows from it by the Young–Dupré equation.", "method": "r²SCAN+rVV10 with PAW at 450 eV, in the DFT code. The learned potential PET-MAD searched for the face's reconstruction and the film's placing, and DFT relaxed the lowest that it found, with the ceramic's lower half held and the film's outer layers rigid. There is no dipole correction. Each material's crystal and surface energy, and an insulator's band edges, were calculated once beforehand, and aren't among this design's timed runs.", "check_against_measurements": {"summary": "The work of adhesion was compared with published wetting, mostly read at second hand (Harding 1970, Ogino 1973, Li 1992, Gladkikh 2015, and others). Nearly all is of liquid drops, whose works were divided by 0.78, the median ratio of the liquids' measured tensions to the calculated surface energies. On 46 pairs, changes were 0.73 J/m² off, against 0.84 for predicting none, but changes of substrate alone were no better than predicting none, and Fe, Co and Ni on silica came out about 1 J/m² too low. So the least change is supported only for a change of metal. A single contact angle, fitted to all pairs, does better, at 0.60. Pairs that reacted in the laboratory were left out, though some are allowed here, such as Ti on MgO. The angle was not scored, and the height and the barrier are unchecked. Three pairs that were found later, on Y₂O₃ and BaTiO₃, were missed by 0.4 to 0.6 J/m², and leave those figures nearly as they are. Only 16 of the listed crystals were compared, so the rest are unchecked, as are films of Sb, Bi and compounds.", "properties": {"work of adhesion": {"bar": "missed, with an error in a change of 0.73 J/m² where at most 0.45 was allowed, and 73% of signs right where 80% were needed", "least_change_taken_as_resolved": "0.8 J/m²"}}, "failed": {"a work of adhesion's change between two substrates": "an error in a change of 0.68 J/m², against a bar of 0.45 and 0.60 for predicting no change"}}, "warnings": ["This face is polar, so half of its outermost plane was moved to the slab's other side. A real one may be compensated otherwise.", "A barrier below about 1 eV may be no barrier at all, since r²SCAN's Fermi level stops near its own conduction edge, which lies up to 0.8 eV below HSE06's."], "caution": "Some of these results are doubtful; see the notes after them.", "work_of_adhesion_J_per_m2": 0.49, "work_to_part_J_per_m2": 0.49, "work_to_part_before_sides_relax_J_per_m2": 0.6, "work_to_part_by_PET_MAD_J_per_m2": 0.25, "given_back_as_sides_relax_J_per_m2": {"film": 0.08, "ceramic": 0.03}, "contact_angle_degrees": 93, "metal_surface_energy_J_per_m2": 0.52, "ceramic_surface_energy_mean_of_both_faces_J_per_m2": 1.37, "first_layer_above_highest_ceramic_atom_angstrom": 2.77, "first_layer_to_nearest_ceramic_atom": {"In–Mg": {"least_angstrom": 3.51, "mean_angstrom": 3.84, "film_atoms": 15, "film_atoms_near_the_least": 8, "near_means_within_angstrom": 0.35}, "In–O": {"least_angstrom": 2.6, "mean_angstrom": 2.95, "film_atoms": 15, "film_atoms_near_the_least": 8, "near_means_within_angstrom": 0.35}, "In–Ga": {"least_angstrom": 3.43, "mean_angstrom": 3.65, "film_atoms": 15, "film_atoms_near_the_least": 12, "near_means_within_angstrom": 0.35}}, "in_the_top_angstrom_of_a_cell_of_the_bare_face": "8 O, 3 Mg and 4 Ga", "area_angstrom2": 138.4, "film_principal_strains": [0.0087, -0.0367], "angle_as_laid_between_film_shortest_in_plane_bond_and_face_shortest_repeat_degrees": 31.0, "k_mesh": [2, 2, 1], "electron_barrier_with_HSE06_edges_eV": 0.96, "ceramic_HSE06_gap_on_its_mesh_eV": 5.2, "barrier_range_over_the_middle_atoms_eV": 0.45, "barrier_definition": "The bulk's HSE06 conduction edge, lined up on the electrostatic potential at the slab's middle atoms, less the slab's r²SCAN+rVV10 Fermi level. The range is the span of those atoms' line-ups. That span is between single sites of a thin, relaxed slab, and isn't the mean's error. In 173 test designs the innermost atoms alone moved the mean by at most about 0.25 eV.", "bulk_HSE06_and_r2SCAN_edges_seconds_on_16_CPUs": 27, "structure_relaxed_by_PET_MAD": {"cell_angstrom": [[0.0, 11.766, 0.0], [-11.766, 0.0, 0.0], [0.0, 0.0, 28.732]], "elements": ["Mg", "Mg", "O", "O", "O", "O", "O", "O", "O", "O", "Ga", "Ga", "Ga", "Ga", "Ga", "Ga", "Ga", "Ga", "O", "O", "O", "O", "O", "O", "O", "O", "Mg", "Mg", "Mg", "Mg", "O", "O", "O", "O", "O", "O", "O", "O", "Ga", "Ga", "Ga", "Ga", "Ga", "Ga", "Ga", "Ga", "O", "O", "O", "O", "O", "O", "O", "O", "Mg", "Mg", "Mg", "Mg", "O", "O", "O", "O", "O", "O", "O", "O", "Ga", "Ga", "Ga", "Ga", "Ga", "Ga", "Ga", "Ga", "O", "O", "O", "O", "O", "O", "O", "O", "Mg", "Mg", "Mg", "Mg", "O", "O", "O", "O", "O", "O", "O", "O", "Ga", "Ga", "Ga", "Ga", "Ga", "Ga", "Ga", "Ga", "O", "O", "O", "O", "O", "O", "O", "O", "Mg", "Mg", "In", "In", "In", "In", "In", "In", "In", "In", "In", "In", "In", "In", "In", "In", "In", "In", "In", "In", "In", "In", "In", "In", "In", "In", "In", "In", "In", "In", "In", "In", "In", "In", "In", "In", "In", "In", "In", "In", "In", "In", "In", "In", "In", "In", "In", "In", "In", "In", "In", "In", "In", "In", "In", "In", "In", "In", "In", "In", "In", "In"], "positions_angstrom": [[-7.322, 7.349, 5.757], [-1.439, 1.466, 5.757], [-11.762, 5.614, 5.52], [-5.879, 11.498, 5.52], [-0.006, 11.727, 5.5], [-5.889, 5.844, 5.5], [-11.763, 2.979, 5.5], [-5.88, 8.862, 5.5], [-0.006, 9.092, 5.522], [-5.889, 3.209, 5.522], [-7.309, 4.41, 5.784], [-1.426, 10.294, 5.784], [-1.409, 4.402, 5.764], [-7.292, 10.286, 5.764], [-10.344, 4.412, 5.784], [-4.461, 10.296, 5.784], [-4.476, 4.422, 5.764], [-10.36, 10.305, 5.764], [-8.707, 5.731, 5.735], [-2.824, 11.614, 5.735], [-3.066, 5.73, 5.709], [-8.949, 11.613, 5.709], [-8.944, 3.096, 5.731], [-3.061, 8.98, 5.731], [-2.819, 3.093, 5.712], [-8.702, 8.976, 5.712], [-10.326, 1.476, 5.753], [-4.443, 7.359, 5.753], [-0.002, 7.354, 6.497], [-5.885, 1.47, 6.497], [-10.145, 4.428, 7.716], [-4.262, 10.312, 7.716], [-4.273, 4.397, 7.688], [-10.156, 10.281, 7.688], [-7.506, 4.395, 7.716], [-1.622, 10.278, 7.716], [-1.611, 4.428, 7.688], [-7.494, 10.312, 7.688], [-8.793, 2.945, 7.816], [-2.91, 8.828, 7.816], [-2.978, 2.952, 7.774], [-8.862, 8.835, 7.774], [-2.906, 5.873, 7.773], [-8.789, 11.756, 7.773], [-8.858, 5.879, 7.814], [-2.975, 11.763, 7.814], [-1.558, 7.348, 7.798], [-7.441, 1.465, 7.798], [-7.569, 7.361, 7.781], [-1.686, 1.478, 7.781], [-4.199, 7.348, 7.779], [-10.082, 1.464, 7.779], [-10.211, 7.36, 7.799], [-4.328, 1.477, 7.799], [0.0, 10.296, 8.787], [-5.883, 4.412, 8.787], [0.0, 4.412, 8.787], [-5.883, 10.296, 8.787], [-2.936, 8.613, 9.815], [-8.822, 2.729, 9.818], [-8.831, 8.732, 9.774], [-2.948, 2.846, 9.781], [-2.936, 5.977, 9.776], [-8.821, 0.098, 9.781], [-8.831, 6.093, 9.809], [-2.948, 0.212, 9.816], [-10.301, 1.445, 9.729], [-4.416, 7.326, 9.728], [-10.307, 7.384, 9.77], [-4.423, 1.5, 9.772], [-1.46, 7.324, 9.77], [-7.345, 1.442, 9.772], [-1.468, 1.498, 9.729], [-7.351, 7.38, 9.726], [-0.022, 2.795, 9.901], [-5.903, 8.68, 9.888], [-11.748, 8.695, 9.923], [-5.862, 2.81, 9.928], [-11.744, 0.144, 9.901], [-5.861, 6.024, 9.893], [-0.023, 6.013, 9.92], [-5.906, 0.132, 9.926], [-8.821, 5.905, 11.835], [-2.934, 11.765, 11.842], [-2.943, 4.416, 11.005], [-8.825, 10.293, 11.003], [-1.322, 7.45, 11.872], [-7.208, 1.579, 11.884], [-1.325, 1.364, 11.869], [-7.213, 7.258, 11.844], [-10.45, 1.577, 11.882], [-4.565, 7.452, 11.854], [-10.438, 7.256, 11.862], [-4.562, 1.364, 11.884], [-11.743, 11.749, 11.828], [-5.859, 5.877, 11.82], [-11.786, 5.862, 11.841], [-5.904, 11.736, 11.846], [-0.034, 2.958, 11.829], [-5.918, 8.831, 11.811], [0.024, 8.841, 11.844], [-5.862, 2.968, 11.847], [-10.366, 4.417, 12.122], [-4.475, 10.288, 12.136], [-10.52, 10.301, 12.105], [-4.638, 4.421, 12.111], [-1.408, 10.292, 12.134], [-7.294, 4.425, 12.129], [-1.252, 4.409, 12.109], [-7.128, 10.288, 12.097], [-2.942, 8.807, 11.843], [-8.833, 2.951, 11.845], [-11.459, 7.379, 15.102], [-13.237, 10.227, 14.797], [-16.208, 10.181, 14.742], [-19.164, 10.106, 14.699], [-13.212, 13.299, 15.087], [-16.165, 13.236, 15.058], [-19.094, 13.18, 14.958], [-22.046, 10.176, 14.654], [-13.223, 16.349, 14.687], [-16.159, 16.278, 14.661], [-19.124, 16.236, 14.758], [-22.036, 13.214, 14.911], [-14.712, 7.373, 15.134], [-17.913, 7.284, 15.089], [-22.032, 16.296, 14.778], [-13.009, 6.722, 17.823], [-15.36, 9.118, 17.841], [-18.532, 8.356, 17.868], [-21.587, 7.484, 17.75], [-14.6, 12.208, 17.833], [-17.749, 11.453, 17.703], [-20.887, 10.634, 17.768], [-12.208, 9.87, 17.839], [-13.769, 15.386, 17.797], [-16.917, 14.634, 17.812], [-20.09, 13.786, 17.853], [-11.46, 12.991, 17.844], [-16.159, 17.739, 17.785], [-19.283, 16.94, 17.822], [-22.406, 16.115, 17.875], [-10.956, 6.131, 20.532], [-13.309, 8.484, 20.532], [-16.447, 7.7, 20.532], [-19.584, 6.915, 20.532], [-12.525, 11.622, 20.532], [-15.662, 10.837, 20.532], [-18.8, 10.053, 20.532], [-21.938, 9.268, 20.532], [-11.74, 14.76, 20.532], [-14.878, 13.975, 20.532], [-18.016, 13.191, 20.532], [-21.153, 12.406, 20.532], [-14.094, 17.113, 20.532], [-17.231, 16.328, 20.532], [-20.369, 15.544, 20.532], [-11.656, 8.012, 23.232], [-14.01, 10.365, 23.232], [-17.148, 9.581, 23.232], [-20.285, 8.796, 23.232], [-13.225, 13.503, 23.232], [-16.363, 12.718, 23.232], [-19.501, 11.934, 23.232], [-10.872, 11.15, 23.232], [-12.441, 16.641, 23.232], [-15.579, 15.856, 23.232], [-18.716, 15.072, 23.232], [-21.854, 14.287, 23.232], [-14.794, 7.228, 23.232], [-17.932, 6.443, 23.232], [-21.07, 17.425, 23.232]]}, "structure_relaxed_by_DFT": {"cell_angstrom": [[0.0, 11.766, 0.0], [-11.766, 0.0, 0.0], [0.0, 0.0, 28.732]], "elements": ["Mg", "Mg", "O", "O", "O", "O", "O", "O", "O", "O", "Ga", "Ga", "Ga", "Ga", "Ga", "Ga", "Ga", "Ga", "O", "O", "O", "O", "O", "O", "O", "O", "Mg", "Mg", "Mg", "Mg", "O", "O", "O", "O", "O", "O", "O", "O", "Ga", "Ga", "Ga", "Ga", "Ga", "Ga", "Ga", "Ga", "O", "O", "O", "O", "O", "O", "O", "O", "Mg", "Mg", "Mg", "Mg", "O", "O", "O", "O", "O", "O", "O", "O", "Ga", "Ga", "Ga", "Ga", "Ga", "Ga", "Ga", "Ga", "O", "O", "O", "O", "O", "O", "O", "O", "Mg", "Mg", "Mg", "Mg", "O", "O", "O", "O", "O", "O", "O", "O", "Ga", "Ga", "Ga", "Ga", "Ga", "Ga", "Ga", "Ga", "O", "O", "O", "O", "O", "O", "O", "O", "Mg", "Mg", "In", "In", "In", "In", "In", "In", "In", "In", "In", "In", "In", "In", "In", "In", "In", "In", "In", "In", "In", "In", "In", "In", "In", "In", "In", "In", "In", "In", "In", "In", "In", "In", "In", "In", "In", "In", "In", "In", "In", "In", "In", "In", "In", "In", "In", "In", "In", "In", "In", "In", "In", "In", "In", "In", "In", "In", "In", "In", "In", "In"], "positions_angstrom": [[-7.322, 7.349, 5.757], [-1.439, 1.466, 5.757], [-11.762, 5.614, 5.52], [-5.879, 11.498, 5.52], [-0.006, 11.727, 5.5], [-5.889, 5.844, 5.5], [-11.763, 2.979, 5.5], [-5.88, 8.862, 5.5], [-0.006, 9.092, 5.522], [-5.889, 3.209, 5.522], [-7.309, 4.41, 5.784], [-1.426, 10.294, 5.784], [-1.409, 4.402, 5.764], [-7.292, 10.286, 5.764], [-10.344, 4.412, 5.784], [-4.461, 10.296, 5.784], [-4.476, 4.422, 5.764], [-10.36, 10.305, 5.764], [-8.707, 5.731, 5.735], [-2.824, 11.614, 5.735], [-3.066, 5.73, 5.709], [-8.949, 11.613, 5.709], [-8.944, 3.096, 5.731], [-3.061, 8.98, 5.731], [-2.819, 3.093, 5.712], [-8.702, 8.976, 5.712], [-10.326, 1.476, 5.753], [-4.443, 7.359, 5.753], [-0.002, 7.354, 6.497], [-5.885, 1.47, 6.497], [-10.145, 4.428, 7.716], [-4.262, 10.312, 7.716], [-4.273, 4.397, 7.688], [-10.156, 10.281, 7.688], [-7.506, 4.395, 7.716], [-1.622, 10.278, 7.716], [-1.611, 4.428, 7.688], [-7.494, 10.312, 7.688], [-8.793, 2.945, 7.816], [-2.91, 8.828, 7.816], [-2.978, 2.952, 7.774], [-8.862, 8.835, 7.774], [-2.906, 5.873, 7.773], [-8.789, 11.756, 7.773], [-8.858, 5.879, 7.814], [-2.975, 11.763, 7.814], [-1.558, 7.348, 7.798], [-7.441, 1.465, 7.798], [-7.569, 7.361, 7.781], [-1.686, 1.478, 7.781], [-4.199, 7.348, 7.779], [-10.082, 1.464, 7.779], [-10.211, 7.36, 7.799], [-4.328, 1.477, 7.799], [0.0, 10.296, 8.787], [-5.883, 4.412, 8.787], [0.0, 4.412, 8.787], [-5.883, 10.296, 8.787], [-2.934, 8.617, 9.788], [-8.823, 2.732, 9.792], [-8.831, 8.739, 9.75], [-2.95, 2.854, 9.758], [-2.935, 5.97, 9.753], [-8.82, 0.091, 9.757], [-8.832, 6.091, 9.787], [-2.95, 0.209, 9.792], [-10.305, 1.442, 9.741], [-4.418, 7.325, 9.745], [-10.309, 7.385, 9.784], [-4.425, 1.502, 9.788], [-1.457, 7.324, 9.786], [-7.343, 1.44, 9.788], [-1.468, 1.499, 9.749], [-7.346, 7.382, 9.745], [-0.021, 2.798, 9.872], [-5.901, 8.685, 9.864], [-11.747, 8.697, 9.9], [-5.866, 2.811, 9.9], [-11.745, 0.143, 9.87], [-5.861, 6.023, 9.869], [-0.021, 6.011, 9.897], [-5.903, 0.132, 9.9], [-8.819, 5.907, 11.829], [-2.938, 11.758, 11.832], [-2.948, 4.416, 11.01], [-8.82, 10.293, 11.0], [-1.329, 7.449, 11.826], [-7.213, 1.581, 11.84], [-1.33, 1.366, 11.817], [-7.214, 7.265, 11.798], [-10.446, 1.577, 11.837], [-4.551, 7.454, 11.805], [-10.432, 7.256, 11.818], [-4.556, 1.37, 11.841], [-11.751, 11.736, 11.81], [-5.862, 5.873, 11.816], [-11.785, 5.857, 11.835], [-5.888, 11.726, 11.833], [-0.03, 2.965, 11.813], [-5.897, 8.847, 11.806], [0.02, 8.848, 11.842], [-5.87, 2.984, 11.832], [-10.358, 4.415, 12.067], [-4.466, 10.292, 12.068], [-10.519, 10.303, 12.047], [-4.647, 4.424, 12.062], [-1.407, 10.295, 12.076], [-7.302, 4.427, 12.064], [-1.246, 4.406, 12.06], [-7.12, 10.291, 12.048], [-2.942, 8.821, 11.826], [-8.834, 2.962, 11.821], [-11.448, 7.404, 14.992], [-13.202, 10.269, 14.867], [-16.183, 10.203, 14.866], [-19.138, 10.099, 14.659], [-13.206, 13.326, 15.071], [-16.171, 13.261, 15.028], [-19.115, 13.194, 14.83], [-22.006, 10.209, 14.626], [-13.216, 16.348, 14.676], [-16.151, 16.294, 14.715], [-19.134, 16.274, 14.761], [-22.04, 13.25, 14.839], [-14.677, 7.39, 15.098], [-17.849, 7.292, 15.003], [-22.024, 16.332, 14.731], [-12.956, 6.771, 17.759], [-15.299, 9.171, 17.822], [-18.499, 8.37, 17.797], [-21.542, 7.504, 17.646], [-14.485, 12.293, 17.832], [-17.716, 11.488, 17.668], [-20.836, 10.636, 17.734], [-12.12, 9.91, 17.806], [-13.678, 15.443, 17.778], [-16.819, 14.659, 17.796], [-19.974, 13.833, 17.753], [-11.313, 13.059, 17.788], [-16.1, 17.778, 17.74], [-19.204, 16.972, 17.79], [-22.318, 16.182, 17.805], [-11.005, 6.097, 20.468], [-13.358, 8.45, 20.468], [-16.496, 7.666, 20.468], [-19.634, 6.881, 20.468], [-12.574, 11.588, 20.468], [-15.712, 10.803, 20.468], [-18.85, 10.019, 20.468], [-21.987, 9.234, 20.468], [-11.79, 14.726, 20.468], [-14.927, 13.941, 20.468], [-18.065, 13.157, 20.468], [-21.203, 12.372, 20.468], [-14.143, 17.079, 20.468], [-17.281, 16.294, 20.468], [-20.418, 15.51, 20.468], [-11.706, 7.978, 23.167], [-14.059, 10.331, 23.167], [-17.197, 9.547, 23.167], [-20.335, 8.762, 23.167], [-13.275, 13.469, 23.167], [-16.412, 12.684, 23.167], [-19.55, 11.9, 23.167], [-10.922, 11.116, 23.167], [-12.49, 16.607, 23.167], [-15.628, 15.822, 23.167], [-18.766, 15.038, 23.167], [-21.904, 14.253, 23.167], [-14.844, 7.194, 23.167], [-17.981, 6.409, 23.167], [-21.119, 17.391, 23.167]]}, "notes_on_the_results": {"warnings": ["The first layer's atoms have moved sideways against one another by 1.0 Å in rms, so that layer has turned or rearranged under the rest of the film, and the results are for that structure. In PET-MAD this placing takes 0.25 J/m² to part, against a median of 0.24 for all 16.", "Relaxed from where they part, the two sides would give 0.55 J/m². The work to part is less, since a side lies lower when it's relaxed as it was first made."]}, "run_times": ["search of a film's placings with PET-MAD (172 atoms): 284 s on 16 vCPUs (AMD EPYC).", "r²SCAN+rVV10 relaxation of a slab, 5 runs (60 to 172 atoms): 22 to 455 s each on 16 vCPUs (AMD EPYC, Intel Xeon).", "r²SCAN+rVV10 levels of a slab (172 atoms): 92 s on 16 vCPUs (AMD EPYC)."]}